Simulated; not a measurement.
{"subject": "Diffusion of one Cu adatom on Ru(0001) with a quarter monolayer of O", "series": ["Adatoms on Ru(0001) with a quarter monolayer of O, in which the adatom changes", "Cu adatoms on Ru(0001), with a quarter monolayer of an adsorbate, in which the adsorbate changes"], "substrate": "The cell has Ru₆₄O₄ and one adatom, in 10.79 × 10.79 Å at 60°, and is 23.1 Å high. It was cut from the hcp crystal (a = 2.697 Å in r²SCAN+rVV10, and r²SCAN+rVV10's c/a of 1.577), with close-packed rows along x, and its lowest 32 atoms are held. The added element's arrangement is a chosen model, p(2×2) and begun in the hcp hollows, and wasn't compared with others, such as mixed, clustered or misfitted ones. The clean slab was relaxed in each semilocal method, also from one random shake, which found nothing lower by over 0.02 eV. No other reconstruction was tried, whatever the real face does.", "method": {"r²SCAN+rVV10": "Plane-wave PAW in the DFT code, with a cutoff of 570 eV (the middle of a smooth one), 3 × 3 k-points centred on Γ, Gaussian smearing of 0.15 eV extrapolated to zero, and a dipole correction. Sites and saddles were run without spin, unless a test of each found a lower magnetic state. Each site and saddle is converged to 0.03 eV/Å on DFT's own forces, and each saddle's DFT curvature along its path is negative or nearly zero, unless a doubt says otherwise. Forces had an SCF tolerance of 1e-6 eV an atom, which is looser than the default. Each energy had the default, and the program's search for lower electronic states. In a magnetic slab that search keeps the order of the slab's moments.", "PBEsol": "Converged in the same way at its own lattice constant (-0.2%), with a cutoff of 510 eV. Its points began at r²SCAN+rVV10's, and it had no search of its own for other sites or paths.", "RPBE": "Converged in the same way at its own lattice constant (+1.4%), with a cutoff of 510 eV. Its points began at r²SCAN+rVV10's, and it had no search of its own for other sites or paths.", "search": "The learned potential PET-MAD-S v1.6.0, corrected to this case's 21 r²SCAN+rVV10 points, proposed the structures. From 10 unlike places it found 4 sites and traced 7 paths between sites. Exchange with the surface's atoms isn't covered. Every energy here is DFT's, but which sites a saddle joins, and the stability of each point in other directions, rest on that corrected potential.", "left_out": "The energies have no zero-point or thermal part, and no spin–orbit coupling. The cell is neutral, and the surface has no defects but those named."}, "known_errors": ["No measurement on a strained, capped, alloyed or partly covered metal was compared. Against 87 measured barriers on flat faces, mostly of metals, r²SCAN+rVV10's median error is 26% (0.08 eV), more often too high than too low, which misses our mark of 20%. Between cases that share an adatom or a substrate and differ by over 0.1 eV, it has the right order in 169 of 186 pairs, with a mean error of 47% of the mean difference. The measurements have errors too, and those of different laboratories sometimes differ severalfold. On the 67 that all three have, the median errors are 25% in r²SCAN+rVV10, 26% in PBEsol and 19% in RPBE.", "Against 26 measured adsorption energies of metal atoms, nearly all on metals, r²SCAN+rVV10's median error is 26% (0.53 eV; always guessing the measured median gives 15%), and it binds too strongly in 21. That misses our mark of 10%.", "A harder search from other starts, begun on another potential, was made for 24 random cases of this sort. It changed none of 31 barriers by over 0.03 eV, and 2 more had a value in only one of the searches. Rearranged structures are only met by chance, and it met one over 0.1 eV below the usual search's lowest in 1 of those cases. In one its lowest site was 1.6 eV (20%) higher.", "In 15 random cases on flat metals, two more layers with a finer k-mesh and more vacuum changed barriers by a mean of 0.01 eV (2% of their mean size) and at most 0.03 eV, and adsorption energies by a mean of 0.04 eV (1% or less of their mean size) and at most 0.14 eV. In 1 case the larger cell gave no barrier. In one more the two cells' lowest sites were unlike structures, 2.8 eV apart.", "In 11 random cases on flat metals, a wider cell changed barriers by a mean of 0.01 eV (3% of their mean size) and at most 0.07 eV, and adsorption energies by a mean of 0.04 eV (1% of their mean size) and at most 0.11 eV. In one more the two cells' lowest sites were unlike structures, 1.1 eV apart."], "meanings": "An adsorption energy is from the clean slab and the free atom, and is negative where the atom binds. A barrier for hopping is the highest saddle on the lowest route that was found from the adatom's lowest site to a copy of it, less that site's energy. A structure counts as rearranged, and not as a site, if an atom of the slab has left its place, or if the adatom lies over 2 Å below where it would touch the slab from above (by covalent radii). The capping O isn't counted in that height, so a site may lie between the caps or under them. At a site the O may have moved to the next hollow, but not off the slab.", "doubts": ["Some of these results are doubtful; see the notes after them."], "energies_eV": {"barrier for hopping, in the easiest direction": {"r²SCAN+rVV10": 0.237, "PBEsol": 0.264, "RPBE": 0.291}, "adsorption energy": {"r²SCAN+rVV10": -3.163, "PBEsol": -3.151, "RPBE": -2.348}}, "agreement_between_methods": ["The barrier for hopping spans 0.054 eV among these 3 methods, or 20% of their mean size.", "The adsorption energy spans 0.815 eV among these 3 methods, or 28% of their mean size.", "They agree on the sign of each energy that more than one of them gives."], "rates_per_second": {"about": "At 25, 100, 250 and 400 °C, for crossing one copy of that saddle from the site that its barrier counts from, by transition-state theory with no tunnelling or recrossing. Every method takes r²SCAN+rVV10's prefactors, which treat the adatom alone, on a held slab, as a quantum harmonic oscillator. The prefactors haven't been checked against measurements, and an error of 0.1 eV in a barrier changes a rate 49-fold at 25 °C and 5.6-fold at 400 °C.", "hopping, in the easiest direction": {"prefactor": "2.1e12, 2.1e12, 2.1e12, 2.1e12 (from vibrations of 2.5, 2.5 and 6.1 THz at the site, and 3.1 and 5.8 THz across the saddle)", "r²SCAN+rVV10": "2.1e8, 1.3e9, 1.1e10, 3.6e10", "PBEsol": "7.4e7, 5.8e8, 6.1e9, 2.3e10", "RPBE": "2.6e7, 2.5e8, 3.4e9, 1.4e10", "fastest_over_slowest": "8.2, 5.4, 3.3, 2.5"}}, "routes_in_r²SCAN+rVV10": {"barrier for hopping, in the easiest direction": "Routes of this height span the whole plane. On the corrected potential one of them has 4 moves, of 1.7, 1.3, 1.3 and 1.7 Å, and advances by (-2.7, -4.7) Å."}, "sites_and_saddles_in_r²SCAN+rVV10": {"lowest site": {"place": "an fcc hollow (above no atom of the second layer)", "nearest_neighbours_A": "3 Ru at 2.50", "height_over_the_clean_slab's_outermost_atom_A": 0.88, "most_displaced_atom_of_the_slab": "O, by 0.05 Å", "adatom's_Bader_charge_e": 0.19, "adatom's_Hirshfeld_moment_muB": 0.0, "change_in_the_work_function_eV": -0.57, "atoms_around_the_adatom_A": "Cu 0.00 0.00 0.00; Ru 1.30 0.75 -2.01; Ru 0.00 -1.50 -2.01; Ru -1.30 0.75 -2.01; O 2.74 1.58 -0.87; O -2.74 1.58 -0.87; O 0.00 -3.16 -0.87; Ru 0.00 3.11 -2.11; Ru 2.69 -1.56 -2.11; Ru -2.69 -1.56 -2.11"}, "saddle of the hop": {"energy_over_the_lowest_site_eV": 0.237, "place": "0.3 Å from a bridge", "nearest_neighbours_A": "1 O at 2.25, 1 Ru at 2.40, 1 Ru at 2.52", "height_over_the_clean_slab's_outermost_atom_A": 0.83, "most_displaced_atom_of_the_slab": "O, by 0.11 Å", "adatom's_Bader_charge_e": 0.27, "adatom's_Hirshfeld_moment_muB": 0.0, "change_in_the_work_function_eV": -0.47, "adatom's_rough_share_of_the_motion_along_the_path": 0.98, "atoms_around_the_adatom_A": "Cu 0.00 0.00 0.00; O -2.00 -0.71 -0.76; Ru 0.78 0.91 -2.08; Ru -0.53 -1.50 -1.96; Ru -1.92 0.98 -1.92; Ru 2.02 -1.48 -1.92; O 3.49 -0.67 -0.83; Ru -0.66 3.18 -1.95; Ru 3.46 0.99 -1.96; O 0.77 4.01 -0.83; Ru -3.38 -1.50 -1.96; Ru 0.77 -0.70 -4.06"}, "other site 1": {"energy_over_the_lowest_site_eV": 0.222, "place": "0.3 Å from an fcc hollow (above no atom of the second layer)", "nearest_neighbours_A": "1 O at 2.11, 1 Ru at 2.41, 2 Ru at 2.63", "height_over_the_clean_slab's_outermost_atom_A": 0.82, "most_displaced_atom_of_the_slab": "O, by 0.12 Å", "adatom's_Bader_charge_e": 0.3, "adatom's_Hirshfeld_moment_muB": 0.0, "change_in_the_work_function_eV": -0.45, "atoms_around_the_adatom_A": "Cu 0.00 0.00 0.00; O -1.72 -0.99 -0.73; Ru 1.07 0.62 -2.07; Ru -0.23 -1.77 -1.93; Ru -1.65 0.70 -1.92; Ru 2.31 -1.77 -1.93; Ru -0.38 2.89 -1.93; O 3.76 -0.95 -0.82; O 1.05 3.74 -0.82; Ru -3.09 -1.78 -1.95"}}, "clean_surface": {"work_function_eV": {"r²SCAN+rVV10": 5.3, "PBEsol": 5.3, "RPBE": 5.07}, "top_layer's_d_band_centre_from_the_Fermi_level_eV": {"r²SCAN+rVV10": {"Ru": -1.76}}, "largest_Hirshfeld_moment_of_an_atom_muB": {"r²SCAN+rVV10": 0.21, "PBEsol": 0.0, "RPBE": 0.0}}, "free_atom": {"moment_muB": {"r²SCAN+rVV10": 1.0, "PBEsol": 1.0, "RPBE": 1.0}}, "notes_on_the_results": {"doubts": ["The clean slab is magnetic in r²SCAN+rVV10 (up to 0.21 μB on an atom), but not in PBEsol and RPBE. That magnetism may be an error of the functional, which its values then carry."]}, "run_times": ["r²SCAN+rVV10 relaxation of a bulk metal in the DFT code (2 atoms): 12 s on 8 vCPUs (AMD EPYC).", "r²SCAN+rVV10 relaxation of a clean slab (68 atoms): 830 s on 16 vCPUs (AMD EPYC).", "search for sites and paths on the learned potential PET-MAD-S v1.6.0 (69 atoms): 81 s on 8 vCPUs (AMD EPYC).", "r²SCAN+rVV10 single points that steer the search in the DFT code, 4 runs (69 atoms): 59 to 243 s each on 16 vCPUs (AMD EPYC).", "search for sites and paths on the learned potential PET-MAD-S v1.6.0, corrected to the DFT points so far, 6 runs (69 atoms): 109 to 259 s each on 8 vCPUs (AMD EPYC).", "r²SCAN+rVV10 points that settle a minimum, and its search for lower states, in the DFT code, 2 runs (69 atoms): 915 to 1,193 s each on 16 vCPUs (AMD EPYC).", "r²SCAN+rVV10 points that settle a saddle, and its search for lower states, in the DFT code, 2 runs (69 atoms): 872 to 1,310 s each on 16 vCPUs (AMD EPYC).", "r²SCAN+rVV10 single point of a clean slab, with the search for lower states, in the DFT code (68 atoms): 844 s on 16 vCPUs (AMD EPYC).", "r²SCAN+rVV10 states of a free atom in the DFT code (1 atoms): 40 s on 8 vCPUs (AMD EPYC).", "r²SCAN+rVV10 single points for the adatom's vibrations in the DFT code, 2 runs (69 atoms): 232 to 244 s each on 16 vCPUs (AMD EPYC).", "PBEsol relaxation of a bulk metal in the DFT code (2 atoms): 8 s on 8 vCPUs (AMD EPYC).", "PBEsol relaxation of a clean slab, 2 runs (68 atoms): 23 to 225 s each on 16 vCPUs (AMD EPYC).", "PBEsol single point of a clean slab, with the search for lower states, in the DFT code (68 atoms): 221 s on 16 vCPUs (AMD EPYC).", "PBEsol states of a free atom in the DFT code (1 atoms): 11 s on 8 vCPUs (AMD EPYC).", "PBEsol points that settle a minimum, and its search for lower states, in the DFT code, 2 runs (69 atoms): 241 to 288 s each on 16 vCPUs (AMD EPYC).", "PBEsol points that settle a saddle, and its search for lower states, in the DFT code, 2 runs (69 atoms): 251 to 280 s each on 16 vCPUs (AMD EPYC).", "RPBE relaxation of a bulk metal in the DFT code (2 atoms): 8 s on 8 vCPUs (AMD EPYC).", "RPBE relaxation of a clean slab, 2 runs (68 atoms): 22 to 273 s each on 16 vCPUs (AMD EPYC).", "RPBE single point of a clean slab, with the search for lower states, in the DFT code (68 atoms): 249 s on 16 vCPUs (AMD EPYC).", "RPBE states of a free atom in the DFT code (1 atoms): 12 s on 8 vCPUs (AMD EPYC).", "RPBE points that settle a minimum, and its search for lower states, in the DFT code, 2 runs (69 atoms): 259 to 275 s each on 16 vCPUs (AMD EPYC).", "RPBE points that settle a saddle, and its search for lower states, in the DFT code, 2 runs (69 atoms): 310 to 326 s each on 16 vCPUs (AMD EPYC)."]}